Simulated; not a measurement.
{"formula": "LuIrSi", "space_group": "Pnma", "property": "Seebeck coefficient against doping and temperature", "of": {"carriers": "holes"}, "method": {"name": "Boltzmann equation at a constant relaxation time, on r²SCAN's bands with spin–orbit coupling", "program": "The DFT code and BoltzTraP2 26.3.1", "known_error": "In our tests on six undoped semimetals at 300 K, it had the wrong sign in four, and missed the measured coefficients by 9 to 177 μV/K. In later tests with the DFT code on ScAs and WSi₂, whose bands overlap by over 1 eV, it had the right signs, and missed their small coefficients by up to 7 μV/K. Our only test on a doped crystal whose bands overlap by over 0.1 eV in r²SCAN was Cu₃SbSe₄, which is really a semiconductor, and there it missed measured coefficients by up to 340 μV/K."}, "notes": ["Each mass is that of one parabolic band with as many holes and the same conductivity or Seebeck coefficient. Those are of the holes alone, and count the undoped crystal's own among them.", "The values without an axis are for grains of all orientations side by side.", "While one sign of carrier conducts, the coefficient depends on how the relaxation time changes with energy, and not on its length. The second set of values has scattering in proportion to the density of states, which in doped crystals missed measurements by more, nearly always falling short, and sometimes had the wrong sign. Among undoped semimetals it had the measured sign in CoSi, NbP, NbAs, TaAs and ScAs, but on r²SCAN's bands not in Fe₂VAl.", "Doping only moves the Fermi level in the static crystal's bands, which is crude at 10²¹ per cm³. Phonon drag and polarons are left out, and whether the crystal can be so doped or so heated isn't calculated."], "caution": "Some of these results are doubtful; see the notes after them.", "structure": {"cell": {"a": 6.668, "b": 4.143, "c": 7.385}, "sites": [["Lu", "4c", 0.0063, 0.25, 0.1873], ["Ir", "4c", 0.1584, 0.25, 0.564], ["Si", "4c", 0.2948, 0.25, 0.8858]], "relaxed_in": "r²SCAN", "starting_structure": "a measured one from the Crystallography Open Database"}, "values": {"net_doping_per_cm3": [1e+18, 1e+19, 1e+20, 1e+21], "seebeck_coefficient_microvolt_per_K": {"300 K": [-5, -5, -5, -5], "600 K": [-10, -10, -10, -9], "900 K": [-12, -12, -12, -11]}, "seebeck_coefficient_with_scattering_by_density_of_states_microvolt_per_K": {"300 K": [1, 1, 1, 2], "600 K": [-7, -7, -7, -7], "900 K": [-15, -15, -15, -17]}, "seebeck_coefficient_by_axis_microvolt_per_K": {"a": {"300 K": [-26, -26, -26, -27], "600 K": [-44, -44, -45, -46], "900 K": [-55, -55, -55, -57]}, "b": {"300 K": [-11, -11, -11, -11], "600 K": [-17, -17, -17, -15], "900 K": [-19, -19, -18, -14]}, "c": {"300 K": [14, 14, 13, 10], "600 K": [20, 20, 19, 14], "900 K": [21, 21, 21, 14]}}, "conductivity_over_relaxation_time_1e18_per_ohm_m_s": {"300 K": [110, 110, 110, 100], "600 K": [110, 110, 110, 100], "900 K": [110, 110, 110, 100]}, "conductivity_over_relaxation_time_by_axis_1e18_per_ohm_m_s": {"a": {"300 K": [65, 65, 64, 52], "600 K": [66, 66, 65, 54], "900 K": [67, 67, 66, 57]}, "b": {"300 K": [140, 140, 140, 130], "600 K": [140, 140, 140, 130], "900 K": [140, 140, 140, 140]}, "c": {"300 K": [110, 110, 120, 130], "600 K": [110, 110, 120, 120], "900 K": [110, 110, 110, 120]}}, "undoped_seebeck_coefficient_microvolt_per_K": {"300 K": -5, "600 K": -10, "900 K": -12}, "undoped_seebeck_coefficient_with_scattering_by_density_of_states_microvolt_per_K": {"300 K": 1, "600 K": -7, "900 K": -15}, "undoped_seebeck_coefficient_by_axis_microvolt_per_K": {"a": {"300 K": -26, "600 K": -44, "900 K": -55}, "b": {"300 K": -11, "600 K": -17, "900 K": -19}, "c": {"300 K": 14, "600 K": 20, "900 K": 21}}, "undoped_conductivity_over_relaxation_time_1e18_per_ohm_m_s": {"300 K": 110, "600 K": 110, "900 K": 110}, "undoped_conductivity_over_relaxation_time_by_axis_1e18_per_ohm_m_s": {"a": {"300 K": 65, "600 K": 66, "900 K": 67}, "b": {"300 K": 140, "600 K": 140, "900 K": 140}, "c": {"300 K": 110, "600 K": 110, "900 K": 110}}, "undoped_carriers_of_each_sign_per_cm3": {"300 K": 1.7e+21, "600 K": 1.7e+21, "900 K": 1.8e+21}, "fermi_level_below_the_valence_band_top_eV": {"300 K": [0.38, 0.38, 0.39, 0.44], "600 K": [0.38, 0.38, 0.39, 0.44], "900 K": [0.38, 0.38, 0.39, 0.44]}, "conductivity_mass_in_electron_masses": {"300 K": [0.93, 0.93, 0.93, 0.99], "600 K": [0.95, 0.95, 0.95, 1.0], "900 K": [1.0, 1.0, 1.0, 1.1]}, "seebeck_mass_in_electron_masses": {"300 K": [1.2, 1.2, 1.2, 1.1], "600 K": [1.1, 1.1, 1.1, 1.1], "900 K": [1.1, 1.1, 1.1, 1.1]}, "overlap_of_these_bands_eV": 0.7}, "ground_state": {"method": "r²SCAN", "program": "dft", "energy_above_hull_meV_per_atom": 0, "magnetic_order": "none"}, "notes_on_the_results": {"notes": ["The undoped crystal's own electrons and holes change the coefficient by 10 μV/K or more up to 10²¹ per cm³ at 300 K, up to 10²¹ at 600 K and up to 10²¹ at 900 K, and the second set's often at heavier doping and lower temperature too. Those values, of which some even have their sign reversed, hang on the overlap, and on giving electrons and holes the same relaxation time. HSE06 gives these bands no gap.", "The bands have an overlap of 0.70 eV, against an overlap of 0.78 eV without spin–orbit coupling. A narrow gap or an overlap can change much with the method, and these results with it.", "Within 0.3 eV of their top, the valence bands have maxima at the zone-boundary point k = (0.5, 0, 0) (one valley, shared by 2 bands) and at a point near k = (0.05, 0.03, 0) (4 valleys, 0.06 eV lower). Here k is in the reciprocal axes of the conventional cell. Valleys with a barrier of under 15 meV between them count as one.", "BoltzTraP2 interpolated the bands from 777 k-points that symmetry leaves distinct, and misses further points in and around the overlap by about 3 meV.", "If the real crystal has a gap, even HSE06 may leave it too narrow or closed, since the structure was relaxed without one, which can move the bonds that set it.", "The undoped values hang on the overlap, and the coefficient above all on the assumption that electrons and holes have the same relaxation time. At 300 K the two sets disagree even in its sign, so the bands alone don't settle it.", "No doping that was calculated gives the coefficient the carriers' own sign, so they have no power factor."]}, "run_times": {"this_property": ["r²SCAN+SOC single point with band energies, 7 runs (12 atoms, 240 k-points): from 32 s (bands at 126 k-points) to 2.1 min (bands at 123 k-points) on 16 vCPUs, summing to 9.6 min.", "BoltzTraP2, band interpolation and Boltzmann transport (12 atoms, 12 bands, 777 irreducible k-points): 29 s on 4 vCPUs (Intel Xeon).", "BoltzTraP2, band interpolation and search for valleys (12 atoms, 12 bands, 777 irreducible k-points): 23 s on 4 vCPUs (Intel Xeon).", "Together these used 2.6 vCPU-hours."]}}